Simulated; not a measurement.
{"formula": "Cs3MoBr6", "space_group": "P2_1/c", "property": "magnetic ground state among collinear orders", "method": {"name": "r²SCAN+U+rVV10 (U = 2.7 eV on Mo)", "program": "dft", "known_error": "On oxides and halides with a U in our tests, it told rightly whether a magnet has a net moment or is an antiferromagnet in 158 of 184, missed measured ordered moments by 0.3 μB on average, and gave an order to 10 of 11 that really have none. Its competing phases and elements may have used any of our builds. Put on one zero, their energies agreed within 0.13 meV per atom in nine of ten, but about one magnetic run in fifty ended in another state."}, "notes": ["The moments are spins alone, and a site's is that within a sphere whose radius is about 0.4 of its atom's shortest bond. That holds only a third to three quarters of a 4d or 5d ion's spin."], "caution": "Some of these results are doubtful; see the notes after them.", "values": {"magnetic_order": "antiferromagnetic", "kind_of_order_is_decided_in_this_method": false, "net_moment_μB_per_formula_unit": 0.0, "site_moments_μB": {"Mo": [2.32, -2.32]}, "list_of_orders": [{"order": "the ground state's order (spins opposed in none of the Mo–Mo pairs at 7.74 Å and all at 8.27 Å)", "energy_meV_per_magnetic_atom": -0.4}, {"order": "spins opposed in all of the Mo–Mo pairs at 7.74 Å and none at 8.27 Å", "energy_meV_per_magnetic_atom": -0.3}, {"order": "spins opposed in all of the Mo–Mo pairs at 7.74 Å and half at 8.27 Å", "energy_meV_per_magnetic_atom": -0.3}, {"order": "spins opposed in all of the Mo–Mo pairs at 7.74 Å and all at 8.27 Å", "energy_meV_per_magnetic_atom": -0.2}, {"order": "parallel spins", "energy_meV_per_magnetic_atom": 0}]}, "structure": {"cell": {"a": 7.745, "b": 8.704, "c": 14.118, "beta": 123.49}, "sites": [["Cs", "2a", 0, 0, 0], ["Cs", "4e", 0.2919, 0.0812, 0.7557], ["Mo", "2d", 0.5, 0, 0.5], ["Br", "4e", 0.2022, 0.0222, 0.2842], ["Br", "4e", 0.2466, 0.6506, 0.0358], ["Br", "4e", 0.3955, 0.2345, 0.0444]], "relaxed_in": "r²SCAN+U+rVV10 (U = 2.7 eV on Mo)", "starting_structure": "a calculated one from the Alexandria database"}, "ground_state": {"method": "r²SCAN+U+rVV10", "program": "dft", "energy_above_hull_meV_per_atom": 43}, "notes_on_the_results": {"notes": ["By their coarse meshes of k-points, the list's energies can be several meV off.", "The magnetic order is undecided, since the lowest states are too close to rank with confidence. One of them has a net moment of 3.0 μB per formula unit, and the values are for another. Spins are parallel out to 7.74 Å, and opposed in all of the Mo–Mo pairs at 8.27 Å and in all at 8.29 Å. The spins form alternating (001) layers, 5.9 Å apart. With its spins parallel, the net moment is 3.00 μB per formula unit, which counts the spin outside the spheres too. The spins lie 7.7 Å or more apart and hardly couple, so they would be paramagnetic at all but the lowest temperatures.", "This is the lowest state found from 12 collinear starts. The list's distances and energies, per Mo, are from rougher runs with fewer k-points, on the structure relaxed from parallel spins. With the full k-points, and relaxed only where that promised a gain, this state lies 0.4 meV per Mo below parallel spins. Relaxing this order promised next to no gain, so its structure is the one to which the parallel start relaxed. In the rougher runs, an opposed order at −0.3 meV per Mo has a gap in r²SCAN+U+rVV10 that is 0.17 eV wider than parallel spins'. The list leaves out further states, from −0.2 up.", "The gap in r²SCAN+U+rVV10 may be too narrow, but a U on Mo or W can also open a gap in a crystal that is really a metal."]}}